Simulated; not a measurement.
{"fragment": "TiI", "formula": "TiI", "face": "C54-TiSi₂(111)", "about": "Part of a network of reactions for the thermal atomic layer deposition of TiSi2 on itself. The slab was cut from the crystal at rev-vdW-DF2's lattice (a = 4.805, b = 8.267, c = 8.541 Å), and is 6.9 Å thick, with its lowest 42% of atoms held and Si outermost. In rev-vdW-DF2 it had the lowest surface energy of 26 endings of 9 low-index faces that aren't polar, each in its smallest cell, at chemical potentials midway between those of the film's equilibria with its two neighbouring solids. In rev-vdW-DF2's tests of this slab with Cl, CO and an adatom, a finer k-mesh than the energies' moved an energy of adsorption by up to 0.01 eV (1.1%), a wider cell (where the site was the same) by 0.006 eV (0.5%), and more held layers by 0.04 eV (3.5%), where the percentages are of those energies' mean size. The film is taken to be this form of the crystal, though it may grow in another, or be amorphous.", "method": "Plane-wave PAW DFT. rev-vdW-DF2 made the structures and vibrations, from starts that learned potentials proposed, and r²SCAN+rVV10, optB88-vdW and RPBE are single points on those structures. optB88-vdW is close kin to rev-vdW-DF2, so their agreement shows little, and RPBE has no dispersion, so it binds large fragments too weakly. A star marks what is adsorbed. Each fragment is alone in its cell on a clean face, where a film that grows is crowded and rough. Energies are electronic, with no zero-point energy unless they say so. The slab is Ti24Si48, with its lowest 30 atoms held, in a cell of 1.36 nm² by 22.5 Å, with a dipole correction. Its k-mesh is 2×2 shifted for structures and 3×3 for energies, which are extrapolated from a Gaussian smearing of 0.2 eV. Each energy had a search for lower electronic states. rev-vdW-DF2's also tested for a magnet, and the other methods have spin only where it found one. Free molecules and solids were relaxed in rev-vdW-DF2 too, in cells and meshes of their own, and each method has one cutoff for them and the slab. Atoms count as bonded within 1.22 times the sum of their covalent radii plus 0.1 Å, and hollows of different stacking aren't told apart. Wavenumbers are with the slab held still, so by the reduced mass the stretch of a bond to one of its atoms is too low, by up to about half where that atom is much the lighter.", "search": "The learned potential PET-MAD relaxed 40 starts, which were made by docking it at random sites. It then tried 16 changes to the lowest. Another learned potential relaxed 48 more starts. DFT relaxed 2 of the proposed structures.", "known_errors": ["Against 9 binding energies of H, O and small molecules on Ru, Rh and Ir, derived from measurements, the mean absolute error was 0.33 eV (29% of the mean size) in rev-vdW-DF2, 0.49 (43%) in r²SCAN+rVV10, 0.33 (29%) in optB88-vdW and 0.29 (25%) in RPBE. In rev-vdW-DF2, all of them were too strong. RPBE's error is mostly that of NH₃ and two alkanes, which it binds too weakly or not at all. In rev-vdW-DF2, 7 differences between them of over 0.2 eV (0.61 on average) were 25% off, and 100% had the right sign. So rev-vdW-DF2 missed our pass mark (0.2 eV and 25%, with differences under 50% off and 85% right in sign). Trends between faces are barely tested. No measured case had a halogen, a precursor or a large ligand, or was on Mo or a compound.", "In all 26 whole reactions that were checked against tabulated enthalpies (of metal halides, carbonyls and RuO₄), all four methods put the way from the gaseous precursor to the film too far uphill, by a mean 1.6 to 1.9 eV a molecule (47% to 57% of the mean size). Their spread doesn't show this error, and how it's shared among the steps is unknown.", "A random 75 early fragments were searched again, about three times as hard and from another seed. In rev-vdW-DF2 that found a state over 0.1 eV lower (3% of a mean formation energy) in 6 of them, by at most 0.8 eV. The larger ones among them had had about 50 to 65 starts on PET-MAD, where later ones have 112."], "formation_energy_eV": {"reaction": "Ti(solid) + HI(g) → TiI* + 0.5 H2(g)", "rev-vdW-DF2": -2.41, "r²SCAN+rVV10": -2.57, "optB88-vdW": -2.49, "RPBE": -2.18, "range": "0.39 eV, 16% of their mean size (0.16 eV without RPBE)", "signs": "agree"}, "in_rev-vdW-DF2": {"bonded": "Ti to 4 Si and 2 Ti", "bonds_to_the_slab_Å": {"Ti1–Si(s)": [2.57, 2.59, 2.69, 2.73], "Ti1–Ti(s)": [2.69, 3.37]}, "own_bonds_Å": {"Ti1–I2": 2.58}, "bader_charge_e": 0.69, "bader_charges_e": {"Ti1": 1.18, "I2": -0.49}, "work_function_eV": {"clean": 4.68, "with_it": 5.0}, "d_band_centre_of_the_bonded_atoms_when_clean_eV": 1.08, "largest_move_of_a_slab_atom_Å": 0.19, "wavenumbers_cm-1": "17 20 91 170 196 309", "poses_and_their_eV_above_it_on_the_structures_mesh": [["Ti to 4 Si and 2 Ti", 0.0], ["Ti to 4 Si and 2 Ti; I to 1 Ti", 0.27]], "structure_Å": "Ti1 0.00 0.00 0.73; I2 0.12 0.00 3.31; Ti(s) -0.12 0.05 -1.96; Ti(s) 2.82 -0.64 -1.01; Si(s) -1.13 -2.14 -0.53; Si(s) 1.63 1.61 -0.48; Si(s) 1.20 -2.31 0.04; Si(s) -1.94 1.54 0.06"}, "run_times": ["a search for a fragment's poses with the learned potential PET-MAD (74 atoms): 166 s on 16 vCPUs (AMD EPYC).", "relaxations with a learned potential, and not DFT (74 atoms): 5 s on one shared H100.", "rev-vdW-DF2 relaxation of a slab, 3 runs (72 to 74 atoms): 25 to 222 s each on 16 vCPUs (AMD EPYC).", "rev-vdW-DF2 single point on a slab, with a search for lower electronic states, 3 runs (72 to 74 atoms): 15 to 350 s each on 16 vCPUs (AMD EPYC).", "r²SCAN+rVV10 single point on a slab, with a search for lower electronic states, 2 runs (72 to 74 atoms): 68 to 136 s each on 16 vCPUs (AMD EPYC).", "optB88-vdW single point on a slab, with a search for lower electronic states, 2 runs (72 to 74 atoms): 23 to 49 s each on 16 vCPUs (AMD EPYC).", "RPBE single point on a slab, with a search for lower electronic states, 2 runs (72 to 74 atoms): 31 to 44 s each on 16 vCPUs (AMD EPYC).", "rev-vdW-DF2 force constants of an adsorbate by finite differences in the DFT code (74 atoms): 163 s on 16 vCPUs (AMD EPYC)."]}